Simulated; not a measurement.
{"property": "capture of carriers at a defect's level", "host": "crystalline InGaZnO₄, with Ga and Zn ordered in rows", "formula": "InGaZnO4", "space_group": "P2/m", "defect": "Rh on a site of Ga", "symbol": "Rh_Ga", "level": "(+1/0)", "series": ["Capture at the levels of Rh_Ga in crystalline InGaZnO₄, with Ga and Zn ordered in rows", "Capture at the (+1/0) level of Rh_Ga in crystalline InGaZnO₄, with Ga and Zn ordered in rows, alone and with a neighbouring defect", "Capture at the (+1/0) level of defects on a site of Ga in crystalline InGaZnO₄, with Ga and Zn ordered in rows", "Capture at the (+1/0) level of Rh on a cation's site, in several hosts"], "method": "Every value is calculated by DFT, and not measured, in our plane-wave PAW DFT code. Each is under its method's name: the screened hybrid HSE06; DD-r²SCAN, which is r²SCAN with a share of 1/ε∞ = 0.247 of unscreened exact exchange; the middle-range hybrid HISS; or plain r²SCAN, whose gap is too narrow. The cell has 168 sites, on r²SCAN's lattice, with one mean-value k-point and smooth cutoffs centred on 510 eV (HSE06 and HISS) and 540 eV (DD-r²SCAN and r²SCAN). Each charge's start came from a search of many sites, shapes and spins in r²SCAN and HSE06. HSE06 relaxed those starts. To find two states that a downhill path joins, one charge's structure is then given the other charge and relaxed. Each method relaxed both states at those spins, and followed each along the line through the minima, with closed shells kept unpolarised. Lower electronic states were searched for at both minima's structures, and not at the other points. The points take a looser SCF tolerance than the default, which moved a test's energy by under 0.2 meV. Where the carrier leaves its orbital on the defect, the difference of the two curves is extended as a straight line. Levels have Kumagai and Oba's correction (Phys. Rev. B 89, 195205), and count from that method's own band edges. The ions beyond the cell are added, as a second vibration that a point charge displaces, to the relaxation energies, Huang–Rhys factors, light, barriers and cross-sections. Cross-sections follow Alkauskas, Yan and Van de Walle (Phys. Rev. B 90, 075202), on each method's anharmonic curves. All take HSE06's electron–phonon coupling with the bands within 26 meV of the edge, uncorrected for the cell's charge, and a point charge's Sommerfeld factor at HSE06's harmonic mean mass. That analysis is by our own code. There is no spin–orbit coupling, dispersion term, vibrational entropy or narrowing of the gap by vibrations.", "lab_check": {"result": "This kind missed most of the marks that were set before it was compared with measurements. Only its levels passed. The figures are HSE06's, mostly for Si, Ge and GaN, and no gate oxide or silicon nitride was checked.", "levels": "Passed in HSE06 and DD-r²SCAN, and missed in the other two. 55 of 57 were found, and missed by 0.13 eV on average (10% of the gap), and by up to 0.67. DD-r²SCAN's missed by 0.13, HISS's by 0.18 and r²SCAN's by 0.28. Differences within a host missed by 0.14 eV, which is 90% of their mean size, though those over 0.2 eV had the right sign in 93% of pairs. The only three in oxides (Ga₂O₃ and ZnO) were all about 0.4 eV too shallow (34 to 71% of their depth). HSE06's gaps of GaN and AlN are 8% too narrow, and the other hybrids' 5 to 16% too wide. Oxides' gaps may be further off.", "relaxation_energies": "Missed. 20 were too large by 0.17 eV on average (53% of the measured mean), as an offset and not a factor, and the other hybrids' were larger still. In GaN about 0.07 eV of that comes from how the measured ones are defined. Changes within a host were good to 28%, and those over 0.1 eV had the right sign in 96% of pairs. Ten phonon energies were 37% too low, largely as they leave out the ions beyond the cell.", "light": "Missed. All 16 energies were too low, by 0.45 eV on average (17%; DD-r²SCAN's missed by 12% and HISS's by 11%) and by up to 1.3 in ZnO, though changes over 0.2 eV within a host all had the right sign. Ten widths in GaN were within 11% on average, but their order was unreliable.", "cross_sections": "Missed badly. 30 of 44 got a value. The 16 that release under three times their relaxation energy were off by a median factor of 10, and by up to 10⁵. The other 14 were off by a median factor of about 6,000, and by up to 10¹⁰ or more, nearly all too low, as were all 7 at attractive centres.", "barriers": "Missed. The cross-sections' own had a value for only 11, which missed by 0.02 eV on average, or as much as their size. Of the 16 classical barriers on the curves, 8 were under 0.1 eV, and the rest were 0.12 to 2.3 eV. So a high barrier or a small cross-section here doesn't show that the real capture is slow."}, "known_error": "A random sample, of 69 levels of 25 defects, was repeated in HSE06 in a cell about twice as large, at one k-point. In gaps over 2 eV the levels moved by 0.3% of the gap on average, the relaxation energies by 1.5% of their mean and the barriers by 5% of theirs. In narrower gaps those were 1.3%, 7% and 27%, the last mostly in a few cases. Cross-sections typically moved under twofold, but at worst by over 10⁵ (in Ge). By the later, fuller set of those repeats, about one in nine distances between the minima, and one in seven Huang–Rhys factors, moved by 10% or more. Searching 26 crossings in all coordinates changed their barriers by about 20% of their mean, and lowered 5 by over 0.1 eV. In a small cell, VASP's HSE06 repeated 172 sums of the two relaxation energies to 0.3% of their mean in the wider gaps, and to 0.5% in the narrower. In one more it ended in another electronic state, and was 55% higher. A barrier that rests on an extended curve is rough. Searching 47 defects again, with three times the random moves, found a state that was over 0.1 eV lower at 5 of their 154 stable charges (3%), all in oxides.", "definitions": "Q is the mass-weighted distance along the straight line from the higher charge's minimum (x = 0) to the lower's (x = 1). A charge's relaxation energy is its energy at the other's structure above its own minimum. Its phonon energy is from the cell's curvature along Q about that minimum, and its Huang–Rhys factor counts the phonons in its relaxation. A barrier on the curves is the least classical energy at which the two states meet, with the carrier at its band's edge. Tunnelling or a crossing off the line can make a real activation energy far lower, and a repulsive centre's field adds to it. Marcus's is (released − λ)²/4λ, for the mean relaxation energy λ, where the two are within twofold. A capture is inverted if it releases more than the final charge's relaxation energy. Light's energies are vertical ones, between the level and that band's edge. They're given where they lie in the gap and both charges keep the carrier on the defect, and don't show that it glows. A width is at half height, for a Gaussian. It takes one vibration along the line for all those in the cell, and so is narrower than they would give wherever soft and stiff ones both take part. A cross-section is for direct capture by many phonons alone, into one final structure, and is the coefficient over √(3kT/m), with the density-of-states mass. It leaves out capture through excited or hydrogen-like states, other vibrations, Auger capture and light, so a real one can be far larger. The carrier is taken to be in its band, though many oxides trap holes by themselves. A host's atom between the sites, with an empty site beside it, has sometimes just swung aside by about 1 Å, with its bonds whole. A small v is a vacancy.", "band_gap_eV": {"HSE06": 3.02, "DD-r²SCAN": 4.08, "HISS": 4.04, "r²SCAN": 1.79}, "level_above_valence_band_eV": {"HSE06": 1.48, "DD-r²SCAN": 1.87, "HISS": 1.73, "r²SCAN": 0.81}, "distance_between_the_minima_u½Å": {"HSE06": 2.74, "DD-r²SCAN": 2.78, "HISS": 2.81, "r²SCAN": 2.71}, "longest_move_of_an_atom_Å": {"HSE06": 0.27, "DD-r²SCAN": 0.27, "HISS": 0.28, "r²SCAN": 0.25}, "part_of_each_relaxation_energy_from_ions_beyond_the_cell_eV": 0.26, "states": [{"charge": 1, "net_spin_μB": 1, "structure_in_HSE06": "One Rh lies on a 5-fold site of Ga, with 5 O at 1.86 to 2.05 Å.", "relaxation_energy_eV": {"HSE06": 1.11, "DD-r²SCAN": 1.15, "HISS": 1.26, "r²SCAN": 0.89}, "phonon_energy_meV": {"HSE06": 33, "DD-r²SCAN": 33, "HISS": 35, "r²SCAN": 29}, "Huang_Rhys_factor": {"HSE06": 30.0, "DD-r²SCAN": 30.0, "HISS": 33.0, "r²SCAN": 26.0}}, {"charge": 0, "net_spin_μB": 2, "structure_in_HSE06": "One Rh lies on a 5-fold site of Ga, with 5 O at 2.01 to 2.05 Å.", "relaxation_energy_eV": {"HSE06": 1.22, "DD-r²SCAN": 1.3, "HISS": 1.39, "r²SCAN": 1.01}, "phonon_energy_meV": {"HSE06": 32, "DD-r²SCAN": 33, "HISS": 34, "r²SCAN": 29}, "Huang_Rhys_factor": {"HSE06": 34.0, "DD-r²SCAN": 35.0, "HISS": 37.0, "r²SCAN": 30.0}}], "electron_capture": {"reaction": "Rh_Ga(+1) + e⁻ → Rh_Ga(0)", "centre": "attractive", "energy_released_eV": {"HSE06": 1.54, "DD-r²SCAN": 2.21, "HISS": 2.31, "r²SCAN": 0.98}, "barrier_on_the_curves_eV": {"HSE06": 0.02, "r²SCAN": 0.0}, "Marcus's_barrier_eV": {"HSE06": 0.03, "DD-r²SCAN": 0.2, "HISS": 0.18, "r²SCAN": 0.0}, "emitted_light_eV": {"HSE06": 0.32, "DD-r²SCAN": 0.91, "HISS": 0.92}, "its_width_at_0_K_eV": {"DD-r²SCAN": 0.55, "HISS": 0.57}, "absorbed_light_that_frees_the_carrier_eV": {"HSE06": 2.65, "DD-r²SCAN": 3.36, "HISS": 3.57}, "direct_multiphonon_cross_section_at_300_K_cm²": {"HSE06": 1.1e-14, "DD-r²SCAN": 3e-16, "HISS": 3.5e-16, "r²SCAN": 1.9e-14}, "its_range_among_the_hybrids_in_decades": 1.6, "in_HSE06": {"coupling_eV_per_u½Å": 0.018, "coupling_taken_at": "Rh_Ga(0)", "Sommerfeld_factor_at_300_K": 6.9, "coefficient_at_300_K_cm³_per_s": 2.7e-07, "cross_section_cm²": {"150 K": 2e-14, "450 K": 8e-15}, "its_activation_energy_near_300_K_eV": -0.02}}, "hole_capture": {"reaction": "Rh_Ga(0) + h⁺ → Rh_Ga(+1)", "centre": "neutral", "energy_released_eV": {"HSE06": 1.48, "DD-r²SCAN": 1.87, "HISS": 1.73, "r²SCAN": 0.81}, "barrier_rests_on_an_extended_curve_in": "HSE06 and DD-r²SCAN", "barrier_on_the_curves_eV": {"HSE06": 0.04, "HISS": 0.05, "r²SCAN": 0.0}, "Marcus's_barrier_eV": {"HSE06": 0.02, "DD-r²SCAN": 0.08, "HISS": 0.03, "r²SCAN": 0.01}, "emitted_light_eV": {"HSE06": 0.37, "DD-r²SCAN": 0.72, "HISS": 0.47}, "its_width_at_0_K_eV": {"DD-r²SCAN": 0.48}, "absorbed_light_that_frees_the_carrier_eV": {"HSE06": 2.7, "DD-r²SCAN": 3.17, "HISS": 3.12}, "direct_multiphonon_cross_section_at_300_K_cm²": {"HSE06": 3.8e-17, "DD-r²SCAN": 3.2e-18, "HISS": 2.4e-17, "r²SCAN": 9e-17}, "its_range_among_the_hybrids_in_decades": 1.1, "in_HSE06": {"coupling_eV_per_u½Å": 0.0018, "coupling_taken_at": "Rh_Ga(+1)", "Sommerfeld_factor_at_300_K": 1.0, "coefficient_at_300_K_cm³_per_s": 3.1e-10, "cross_section_cm²": {"150 K": 4.2e-17, "450 K": 3.7e-17}, "its_activation_energy_near_300_K_eV": 0.0}}, "agreement_between_methods": {"the_level_lies": {"in the gap's lower half": "HSE06, DD-r²SCAN, HISS and r²SCAN"}, "the_lower_barrier_on_the_curves_is": {"neither, within 0.05 eV or both too high": "HSE06, DD-r²SCAN and r²SCAN", "the hole's": "HISS"}, "the_electron's_capture_is": {"inverted": "HSE06, DD-r²SCAN and HISS", "not inverted": "r²SCAN"}, "the_hole's_capture_is": {"inverted": "HSE06, DD-r²SCAN and HISS", "not inverted": "r²SCAN"}, "range_of_λ_among_the_hybrids_as_percent_of_its_mean": 13}, "atoms_in_HSE06": {"orbital_that_takes_the_carrier": "By Löwdin's projections at x = 0.5 and one k-point, which can make like atoms differ, it has 54% on Rh1 (mostly d), 20% on O1 (mostly p), 9% on O2 (mostly p) and 9% on O3 (mostly p), and 1% on the half of the atoms that is furthest from the defect.", "bonds_and_near_distances_that_change_most_Å_from_+1_to_0": ["Ga1–O1 2.271 → 2.076", "O1–Rh1 1.856 → 2.017", "Zn2–O3 2.386 → 2.249", "O2–Zn1 2.380 → 2.249", "O2–Rh1 1.929 → 2.047", "O3–Rh1 1.931 → 2.047"], "columns": "atom | place at x = 0, in Å from the defect's middle | move to x = 1, in Å | moments at x = 0 and 1, in μB | Bader charges likewise", "nearest_atoms": ["Rh1 | 0.00 0.00 0.00 | 0.08 0.04 0.00 | 0.64 1.46 | 1.64 1.41", "O1 | 1.59 0.93 -0.20 | 0.21 0.11 -0.12 | 0.10 0.17 | -1.04 -1.21", "O2 | -1.55 1.13 -0.15 | -0.11 -0.03 -0.07 | 0.09 0.13 | -1.16 -1.24", "O3 | 0.19 -1.92 -0.15 | -0.08 -0.07 -0.07 | 0.09 0.13 | -1.17 -1.24", "O4 | 0.03 0.02 1.99 | 0.04 0.03 0.02 | 0.00 0.01 | -1.19 -1.22", "O5 | 0.07 0.04 -2.04 | 0.04 0.03 0.00 | -0.01 -0.02 | -1.22 -1.23", "Ga1 | 1.69 0.98 -2.47 | 0.06 0.03 0.07 | 0.00 0.00 | 1.98 1.99", "Zn1 | -1.64 1.02 -2.53 | 0.01 -0.02 0.06 | 0.00 0.00 | 1.35 1.36", "Zn2 | 0.07 -1.93 -2.53 | -0.01 0.02 0.06 | 0.00 0.00 | 1.35 1.36"]}, "curves_in_HSE06": {"columns": "x | Q in u½Å | the cell's energy in eV above its own minimum, of Rh_Ga(+1) | of Rh_Ga(0). Brackets mark a point that the curve leaves out, as one charge's electrons are changing their state there or before it, and a dash one that wasn't obtained.", "points": ["-1.53 | -4.18 | 2.617 | –", "-1.14 | -3.14 | 1.415 | –", "-0.77 | -2.11 | 0.615 | (2.695)", "-0.39 | -1.07 | 0.152 | 1.864", "0.00 | 0.00 | 0.000 | 0.959", "0.25 | 0.68 | 0.058 | 0.536", "0.50 | 1.37 | 0.226 | 0.236", "0.75 | 2.05 | 0.494 | 0.058", "1.00 | 2.74 | 0.851 | 0.000", "1.39 | 3.80 | (1.547) | 0.136", "1.81 | 4.97 | (2.178) | 0.593", "2.26 | 6.19 | – | 1.394", "2.73 | 7.48 | – | 2.595"]}, "host_crystal": {"primitive_cell_Å": ["6.6346 0.0248 0.0275", "-1.6479 2.8543 0.0000", "1.6985 0.9806 8.6074"], "supercell_matrix": [[-2, -3, 1], [0, 3, -1], [-1, -3, -1]], "nearest_image_Å": 13.2, "means_over_directions_in_r²SCAN": {"optical_permittivity": 4.05, "static_permittivity": 11.9, "mean_longitudinal_optical_phonon_meV": 70}, "masses_of_one_band_and_valley_in_HSE06": {"electron": {"density_of_states": 0.25, "harmonic_mean": 0.25}, "hole": {"density_of_states": 2.1, "harmonic_mean": 1.7}}}, "run_times": ["HSE06 relaxation and search for lower electronic states in our DFT code, 3 runs (168 atoms): 36 to 51 s each on one H200.", "HSE06 in our DFT code: both charges' relaxations, the points of both curves, and the searches for lower electronic states (168 atoms): 389 s on one H200.", "HSE06 relaxation of the perfect supercell, and band edges in the primitive cell, in our DFT code (168 atoms): 20 s on one H200.", "HSE06 electron–phonon couplings with the band edges in our DFT code (168 atoms): 203 s on one H200.", "DD-r²SCAN in our DFT code: both charges' relaxations, the points of both curves, and the searches for lower electronic states (168 atoms): 536 s on one H200.", "DD-r²SCAN relaxation of the perfect supercell, and band edges in the primitive cell, in our DFT code (168 atoms): 27 s on one H200.", "HISS in our DFT code: both charges' relaxations, the points of both curves, and the searches for lower electronic states (168 atoms): 428 s on one H200.", "HISS relaxation of the perfect supercell, and band edges in the primitive cell, in our DFT code (168 atoms): 41 s on one H200.", "r²SCAN in our DFT code: both charges' relaxations, the points of both curves, and the searches for lower electronic states (168 atoms): 1,858 s on 32 vCPUs (AMD EPYC).", "r²SCAN relaxation of the perfect supercell, and band edges in the primitive cell, in our DFT code (168 atoms): 18 s on 32 vCPUs (AMD EPYC)."]}